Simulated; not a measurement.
{"material": "amorphous Si₈₇B₁₃ oxynitride with 79% N", "family": "silicate glasses and oxynitrides", "design": {"base": "Si", "second": "B", "second_percent": 13, "third": null, "third_percent": 0, "fourth": null, "fourth_percent": 0, "nitrogen": 79}, "nominal_atomic_percent": {"B": 5.45, "N": 45.91, "O": 12.2, "Si": 36.45}, "method": "One cell of this glass, which learned potentials quenched from the melt and DFT then relaxed. One cell's values scatter about the glass's. Springs kept the hot anions from pairing. So fast a quench leaves more disorder than a real glass has, and the composition may really crystallise or unmix. VASP then calculated the cells in r²SCAN+rVV10 at one k-point, without spin. A cell counts as relaxed if no force is over 0.15 eV/Å. A learned potential proposes how the ions follow a strain or a field, and directions in which it slides are pinned. That can leave one cell's modulus a fifth too high. The moduli are Voigt's averages, an upper bound. Neighbours are counted within 1.32 times the cation's usual distance to its three nearest anions, and their means are over the cations. The mean bond length averages each kind of bond's median. The formation energy is from the elements' crystals and molecules, whose runs had their own cutoff and k-meshes, with no correction. The electrons' responses are plain r²SCAN's. The spectrum is of independent electrons on a finer mesh, with the empty bands raised by HSE06's shift. Tauc's line is fitted where α is 30,000 to 200,000 per cm, and no gap is given where it ends well below the cells' lowest transitions. The index is at 633 nm, from ε∞ in a finite field, with that spectrum's dispersion.", "check_against_measurements": {"summary": "Against measurements on dense films and bulk glasses of oxides and oxynitrides, this method's mean error, and its root-mean-square error in a change, were: density 1% low and 5% (45 cases); Young's modulus 18% low and 21% (29 cases); index 1% high and 3% (34 cases); dielectric constant κ 3% low and 37% (76 cases); Tauc gap 13% low and 23% (31 cases, and 1 with no value). Over amorphous materials of all sorts, they were 1% high and 2% for 50 bond lengths, and 1% high and 13% for 53 coordination numbers. No formation energy or thermal conductivity was compared.", "properties": {"density": {"bar": "met", "least_change_taken_as_resolved": "12%"}, "Young's modulus": {"bar": "missed, with an error in a change of 21% (23% among films), against a bar of 11% and 64% for predicting no change", "least_change_taken_as_resolved": "26%"}, "refractive index": {"bar": "missed, with an error in a change of 4.1% among films, against a bar of 3.5% and 19% for predicting no change", "least_change_taken_as_resolved": "7%"}, "dielectric constant κ": {"bar": "missed, with an error in a change of 37% (45% among films), against a bar of 15% and 90% for predicting no change", "least_change_taken_as_resolved": "57%"}, "Tauc gap": {"bar": "missed, with an error in a change of 23%, against a bar of 9% and 39% for predicting no change", "least_change_taken_as_resolved": "26%"}, "mean bond length": {"bar": "missed, with an error in a change of 2.7% among films, against a bar of 2% and 22% for predicting no change", "least_change_taken_as_resolved": "4%"}, "mean coordination number": {"bar": "missed, with an error in a change of 13% (15% among films), against a bar of 10% and 69% for predicting no change", "least_change_taken_as_resolved": "17%"}}}, "atoms_in_the_cell": {"B": 5, "N": 45, "O": 12, "Si": 36}, "density_g_per_cm3": 2.993, "youngs_modulus_gpa": 251.311, "mean_coordination": 3.927, "mean_bond_length_angstrom": 1.699, "formation_energy_ev_per_atom": -1.4, "bulk_modulus_gpa": 172.004, "shear_modulus_gpa": 100.006, "failures": [], "structure_from_the_learned_potential": {"cubic_cell_side_angstrom": 10.158, "positions_angstrom": {"B": [[4.705, 5.637, 3.628], [9.844, 3.119, 9.084], [5.817, 4.205, 2.582], [8.967, 6.438, 6.901], [4.604, 7.253, 0.372]], "N": [[6.632, 4.218, 6.504], [9.316, 8.717, 2.121], [5.877, 3.807, 8.996], [8.393, 5.867, 8.24], [5.196, 1.026, 2.445], [1.788, 9.028, 6.224], [9.782, 2.116, 0.039], [7.288, 1.039, 8.458], [6.951, 2.313, 0.757], [7.661, 6.769, 0.894], [2.187, 1.97, 9.962], [3.299, 7.372, 9.926], [1.513, 6.535, 7.993], [3.284, 0.057, 4.171], [9.589, 7.715, 6.922], [7.814, 2.009, 5.729], [1.19, 1.084, 2.444], [6.403, 3.24, 3.463], [0.565, 4.26, 9.263], [5.452, 6.172, 9.961], [9.707, 6.197, 3.093], [4.703, 1.499, 8.609], [9.13, 5.319, 5.981], [7.324, 0.388, 3.533], [2.592, 1.325, 7.131], [3.265, 9.695, 1.39], [0.953, 9.554, 0.239], [3.258, 4.65, 9.52], [8.976, 3.07, 7.924], [10.15, 6.838, 0.258], [3.694, 7.548, 5.061], [3.084, 2.76, 3.604], [4.28, 5.812, 7.43], [9.749, 0.375, 6.982], [9.351, 8.808, 4.535], [5.194, 8.013, 1.462], [1.715, 8.204, 3.137], [6.63, 8.267, 8.55], [7.361, 9.536, 6.171], [5.367, 1.625, 5.242], [1.239, 6.414, 5.097], [3.323, 5.673, 3.117], [5.914, 5.64, 2.842], [4.681, 9.653, 6.603], [4.728, 3.896, 1.582]], "O": [[6.013, 10.09, 0.274], [4.862, 5.261, 4.937], [8.578, 2.217, 2.53], [8.864, 4.435, 1.11], [7.051, 7.943, 3.315], [3.026, 9.673, 8.895], [8.599, 9.28, 9.831], [4.236, 3.192, 6.733], [0.552, 3.77, 4.067], [6.103, 7.27, 6.168], [1.879, 3.979, 1.531], [0.997, 1.408, 5.044]], "Si": [[4.702, 6.51, 5.948], [4.959, 9.768, 1.503], [6.554, 3.084, 5.199], [1.115, 7.457, 6.546], [4.365, 1.485, 6.846], [8.577, 2.821, 1.055], [8.167, 9.131, 3.31], [7.02, 6.761, 9.412], [6.456, 7.064, 2.103], [3.418, 9.162, 5.567], [6.079, 8.703, 6.944], [8.211, 4.405, 7.162], [7.152, 9.719, 9.326], [6.87, 1.762, 2.47], [3.217, 4.06, 2.462], [3.065, 1.123, 8.782], [0.93, 1.131, 0.698], [1.243, 0.556, 6.411], [1.358, 2.311, 3.767], [0.051, 7.893, 3.357], [9.765, 8.577, 0.515], [0.204, 5.925, 8.993], [2.504, 6.907, 3.998], [2.271, 9.84, 2.797], [4.239, 1.449, 3.796], [5.168, 4.257, 7.467], [9.121, 5.992, 1.449], [6.928, 0.659, 5.137], [0.039, 5.269, 4.527], [1.989, 3.685, 10.073], [8.47, 1.538, 7.285], [4.876, 4.572, 0.01], [6.159, 2.094, 9.347], [9.04, 9.15, 6.164], [2.552, 8.919, 0.055], [3.097, 6.149, 8.658]]}}, "structure_relaxed_by_dft": {"cubic_cell_side_angstrom": 10.155, "positions_angstrom": {"B": [[4.709, 5.648, 3.63], [9.843, 3.123, 9.082], [5.824, 4.201, 2.564], [8.967, 6.443, 6.888], [4.595, 7.258, 0.378]], "N": [[6.636, 4.226, 6.503], [9.315, 8.712, 2.127], [5.871, 3.804, 8.994], [8.409, 5.867, 8.239], [5.192, 1.022, 2.445], [1.795, 9.022, 6.211], [9.776, 2.123, 0.049], [7.291, 1.039, 8.459], [6.949, 2.319, 0.767], [7.656, 6.751, 0.901], [2.178, 1.97, 9.949], [3.289, 7.368, 9.928], [1.508, 6.528, 7.989], [3.282, 0.057, 4.163], [9.589, 7.715, 6.926], [7.806, 2.008, 5.732], [1.193, 1.08, 2.438], [6.391, 3.239, 3.465], [0.559, 4.263, 9.261], [5.436, 6.176, 9.949], [9.71, 6.19, 3.091], [4.709, 1.496, 8.595], [9.135, 5.321, 5.976], [7.31, 0.382, 3.536], [2.594, 1.325, 7.122], [3.263, 9.692, 1.385], [0.948, 9.545, 0.238], [3.247, 4.647, 9.514], [8.975, 3.071, 7.926], [10.144, 6.835, 0.265], [3.701, 7.545, 5.044], [3.078, 2.759, 3.601], [4.27, 5.81, 7.422], [9.754, 0.38, 6.985], [9.352, 8.81, 4.537], [5.201, 8.015, 1.46], [1.715, 8.194, 3.13], [6.623, 8.261, 8.546], [7.368, 9.533, 6.181], [5.361, 1.627, 5.24], [1.237, 6.412, 5.092], [3.329, 5.672, 3.113], [5.92, 5.633, 2.842], [4.692, 9.655, 6.574], [4.723, 3.891, 1.577]], "O": [[6.018, 10.104, 0.278], [4.855, 5.258, 4.934], [8.578, 2.205, 2.547], [8.86, 4.424, 1.12], [7.054, 7.939, 3.325], [3.022, 9.673, 8.89], [8.585, 9.272, 9.842], [4.242, 3.198, 6.728], [0.559, 3.768, 4.06], [6.102, 7.261, 6.163], [1.87, 3.968, 1.533], [0.996, 1.404, 5.038]], "Si": [[4.698, 6.505, 5.944], [4.956, 9.766, 1.502], [6.549, 3.091, 5.199], [1.122, 7.451, 6.543], [4.359, 1.492, 6.833], [8.577, 2.811, 1.07], [8.168, 9.13, 3.316], [7.01, 6.758, 9.424], [6.456, 7.057, 2.114], [3.422, 9.159, 5.548], [6.08, 8.697, 6.934], [8.22, 4.405, 7.156], [7.146, 9.713, 9.317], [6.862, 1.763, 2.477], [3.213, 4.06, 2.458], [3.07, 1.128, 8.778], [0.922, 1.129, 0.694], [1.245, 0.551, 6.404], [1.353, 2.305, 3.757], [0.05, 7.886, 3.364], [9.758, 8.566, 0.52], [0.195, 5.925, 8.991], [2.502, 6.9, 3.993], [2.268, 9.83, 2.79], [4.233, 1.451, 3.792], [5.171, 4.267, 7.464], [9.118, 5.984, 1.452], [6.927, 0.65, 5.141], [0.039, 5.266, 4.522], [1.979, 3.687, 10.067], [8.47, 1.541, 7.283], [4.865, 4.574, 0.008], [6.162, 2.094, 9.348], [9.047, 9.146, 6.168], [2.548, 8.915, 0.052], [3.092, 6.145, 8.657]]}}, "run_times": ["melt and quench on the learned potential PET-MAD-S 1.6 (with VASP's single points, to correct its pressure), 6 runs (98 to 100 atoms): 4,771 to 10,368 s each on 4 vCPUs (AMD EPYC, Intel Xeon).", "r²SCAN+rVV10 relaxation in VASP, 6 runs (98 to 100 atoms): 170 to 352 s each on 16 vCPUs (AMD EPYC, Intel Xeon).", "r²SCAN response to a field in VASP, 4 runs (98 to 100 atoms): 615 to 1,773 s each on 16 vCPUs (AMD EPYC, Intel Xeon).", "r²SCAN+rVV10 force constants in VASP, 4 runs (98 to 100 atoms): 421 to 638 s each on 16 vCPUs (AMD EPYC, Intel Xeon).", "r²SCAN+rVV10 elastic constants in VASP, 6 runs (98 to 100 atoms): 502 to 1,326 s each on 16 vCPUs (AMD EPYC, Intel Xeon).", "HSE06 levels in VASP, 4 runs (98 to 100 atoms): 105 to 160 s each on 16 vCPUs (AMD EPYC).", "r²SCAN optical spectrum in VASP, 4 runs (98 to 100 atoms): 342 to 842 s each on 16 vCPUs (AMD EPYC, Intel Xeon)."]}